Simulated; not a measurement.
{"formula": "Ti2Ni2Sb", "space_group": "P4/mbm", "property": "relaxed structure and formation energy", "method": {"name": "r²SCAN", "program": "dft", "known_error": "On compounds other than oxides and halides in our tests, it missed measured formation enthalpies by 0.06 eV per atom and volumes by 1.6% on average. Its competing phases and elements may have used any of our builds. Put on one zero, their energies agreed within 0.13 meV per atom in nine of ten, but about one magnetic run in fifty ended in another state."}, "notes": ["A learned potential took the relaxation's first steps, and DFT finished it. No distortion of lower symmetry was looked for, except any that an order of spins or orbitals brings, so the crystal may be unstable against one.", "The values with spin–orbit coupling rest on a further run, with no atom moved. All the others leave it out.", "The hull is built from a list of measured and predicted phases of these elements, in the same method. Most of those were relaxed by a learned potential and then loosely by DFT, which in a few left the potential's cell as it was.", "In our tests the cohesive energies of 22 transition metals missed by 0.4 eV per atom on average, and a compound carries its elements' errors in proportion.", "The states at the Fermi level are averaged over about 0.1 eV.", "The formation energy is relative to ω-Ti (lower in r²SCAN than its usual form), ferromagnetic fcc Ni and rhombohedral Sb.", "Our list of phases has no other structure of this formula, so none was compared."], "structure": {"cell": {"a": 6.604, "c": 3.411}, "sites": [["Ti", "4g", 0.1649, 0.6649, 0], ["Ni", "4h", 0.3731, 0.8731, 0.5], ["Sb", "2b", 0, 0, 0.5]], "relaxed_in": "r²SCAN", "before_relaxation": {"source": "a calculated one from the Alexandria database", "space_group": "P4/mbm", "cell": {"a": 6.676, "c": 3.414}, "sites": [["Ti", "4g", 0.1648, 0.6648, 0], ["Ni", "4h", 0.3733, 0.8733, 0.5], ["Sb", "2b", 0, 0, 0.5]]}}, "values": {"formation_energy_eV_per_atom": -0.439, "energy_above_hull_meV_per_atom": 102, "cohesive_energy_eV_per_atom": 4.68, "band_gap_eV": 0.0, "states_at_fermi_level_per_eV_per_atom": 0.46, "unenhanced_sommerfeld_coefficient_mJ_per_K2_per_mol_of_atoms": 1.09, "density_g_per_cm3": 7.48, "volume_Å3_per_atom": 14.88, "magnetic_order": "none", "formation_energy_with_spin_orbit_eV_per_atom": -0.437, "band_gap_with_spin_orbit_eV": 0.0, "states_at_fermi_level_with_spin_orbit_per_eV_per_atom": 0.46, "dimensions_of_bonding": 3, "is_polar": false, "nearest_neighbours_Å": {"Ni–Ni": 2.37, "Ti–Ni": 2.59, "Ni–Sb": 2.6}, "neighbours": {"Ti": "6 Ni at 2.59 Å, 4 Sb at 3.00 Å and 1 Ti at 3.08 Å", "Ni": "1 Ni at 2.37 Å, 6 Ti at 2.59 Å and 2 Sb at 2.60 Å", "Sb": "4 Ni at 2.60 Å and 8 Ti at 3.00 Å"}, "shortest_distances_of_other_pairs_Å": {"Sb–Sb": 3.41}, "lowest_mixture_of_other_formulas": [{"formula": "TiNi3", "space_group": "P6_3/mmc", "share_of_atoms": 0.396, "formation_energy_eV_per_atom": -0.465, "structure_is_from": "the Materials Project"}, {"formula": "Ti10NiSb5", "space_group": "I422", "share_of_atoms": 0.387, "formation_energy_eV_per_atom": -0.568, "structure_is_by_analogy": true}, {"formula": "Ti3Ni4Sb4", "space_group": "I-42m", "share_of_atoms": 0.218, "formation_energy_eV_per_atom": -0.629, "structure_is_from": "OQMD"}], "energy_above_that_mixture_meV_per_atom": 102}, "notes_on_the_results": {"notes": ["No lower state came from starting with parallel or opposed spins."]}, "run_times": {"relaxation_and_ground_state": ["The learned potential PET-OMat, first guess at the structure, which DFT may not use (10 atoms): 12 s on 4 vCPUs (AMD EPYC).", "r²SCAN single point, 10 runs: from 13 s (10 atoms, 216 k-points, light settings) to 40 s (20 atoms, 108 k-points, spin-polarised, light settings) on 4 vCPUs (Intel Xeon), summing to 4.6 min.", "r²SCAN single point (20 atoms, 108 k-points, spin-polarised, light settings): 24 s on 16 vCPUs (Intel Xeon).", "r²SCAN relaxation (10 atoms, 252 k-points, 6 steps): 33 s on 4 vCPUs (Intel Xeon).", "r²SCAN single point with band energies (10 atoms, 300 k-points, bands at 158 k-points): 18 s on 16 vCPUs (Intel Xeon).", "r²SCAN single point with density of states (10 atoms, 108 k-points, 864-point k-mesh for the density of states): 21 s on 4 vCPUs (Intel Xeon).", "r²SCAN+SOC single point with density of states (10 atoms, 108 k-points, 864-point k-mesh for the density of states): 27 s on 16 vCPUs (Intel Xeon).", "Together these used 41 vCPU-minutes."]}}